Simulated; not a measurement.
{"material": "amorphous B₀.₅Ba₀.₅O₀.₉₁N₀.₂₃ on GaN", "family": "amorphous insulators on GaN and silicon carbide", "design": {"channel": "GaN", "host": "Ba", "guest": "B", "share": 0.5, "nitrogen": 0.2}, "what": "one periodic stack of amorphous B₀.₅Ba₀.₅O₀.₉₁N₀.₂₃ and GaN(0001), with two interfaces", "formula": "Ba28Ga120B28H18N134O58", "method": "Quenched from the melt with the learned potential PET-MAD, and partly relaxed in r²SCAN with the channel's inner planes held. The barriers use this stack's line-up, HSE06 edges for the channel, and dielectric-dependent PBE0 edges for the vibrating glass. The channel is two mirrored halves, whose backs are capped with hydrogen and face each other across a gap.", "check_against_measurements": {"summary": "Barriers for holes were compared with 18 photoemission values from three groups, mostly of simple oxides on GaN. A change of insulator within one group's values was 0.63 eV off, against 1.03 eV for predicting no change, but among the metal oxides alone it was hardly better than predicting no change. Barriers for electrons failed the same check (1.6 eV off, no better than no change), and oxynitrides, the interface's own dipole and the other properties are unchecked.", "properties": {"barrier for holes": {"bar": "missed, with an error in a change of 0.63 eV, where 0.5 was allowed and predicting no change gives 1.03", "least_change_taken_as_resolved": "0.65 eV"}}, "failed": {"barrier for electrons": "an error in a change of 1.63 eV, against a bar of 0.50 and 1.60 for predicting no change"}}, "known_limit": "Against 12 measured cases on GaN and SiC, ten of this method's conduction edges were within about 0.8 eV, as often high as low. MgO's was about 3 eV too low, and that of an oxide of Al and Ti 1.5 eV too high. So a change in the barrier for electrons between insulators was no better than predicting none.", "caveats": ["By our own rule, a cell is partly crystallised if its cations' strongest Bragg peak is over half a perfect crystal's. Glassy ones have 0.15 to 0.4 of it, and some lie between.", "The hybrid's gaps of these glasses can miss those of real films by about 2 eV either way. Silica's is 9.9 eV against a measured 8.9 (Afanas'ev and Stesmans, 2000), and MgO's barriers on GaN are 2.3 eV for holes and 0.1 for electrons, against a measured 1.2 and 2.8 (Supardan and colleagues, 2019)."], "quench_ps": 13.8, "partly_crystallised": false, "strongest_bragg_peak_of_the_cations": 0.129, "barriers_ev": {"electrons": 2.202, "holes": -0.033}, "r2scan_gap_at_one_k_point_ev": 0.912, "largest_force_left_ev_angstrom": 0.232, "structure_from_learned_potential": {"lattice_angstrom": [[9.567, 5.524, 0.0], [-9.567, 5.524, 0.0], [0.0, 0.0, 54.131]], "sites_fractional": [["Ga", 0.9992, 0.4946, 0.5181], ["Ga", 0.1634, 0.831, 0.5164], ["Ga", 0.0013, 0.0002, 0.5108], ["Ga", 0.1728, 0.3376, 0.5206], ["Ga", 0.3345, 0.6705, 0.5162], ["Ga", 0.3368, 0.17, 0.5165], ["Ga", 0.504, 0.5151, 0.5215], ["Ga", 0.6676, 0.8306, 0.5181], ["Ga", 0.4992, 1.0, 0.5146], ["Ga", 0.6701, 0.3364, 0.5231], ["Ga", 0.8341, 0.6665, 0.52], ["Ga", 0.8416, 0.1745, 0.5177], ["N", 0.1628, 0.6651, 0.5062], ["N", 0.3324, 0.0003, 0.5046], ["N", 0.1691, 0.1684, 0.5063], ["N", 0.3346, 0.5035, 0.5066], ["N", 0.5044, 0.8359, 0.5056], ["N", 0.5035, 0.3413, 0.5088], ["N", 0.6728, 0.6696, 0.5061], ["N", 0.8336, 0.0021, 0.5068], ["N", 0.6691, 0.1689, 0.5077], ["N", 0.8335, 0.4992, 0.5076], ["N", 0.9995, 0.8326, 0.5054], ["N", 0.0074, 0.3343, 0.5055], ["Ga", 0.1655, 0.6654, 0.47], ["Ga", 0.3328, 0.0001, 0.4691], ["Ga", 0.169, 0.1696, 0.4695], ["Ga", 0.334, 0.4997, 0.4708], ["Ga", 0.5006, 0.833, 0.4696], ["Ga", 0.5027, 0.3367, 0.4717], ["Ga", 0.6671, 0.666, 0.4706], ["Ga", 0.8308, 0.0, 0.4696], ["Ga", 0.6677, 0.169, 0.4708], ["Ga", 0.8328, 0.4994, 0.4713], ["Ga", 0.999, 0.8305, 0.4692], ["Ga", 0.002, 0.3341, 0.4702], ["N", 0.0, 0.5, 0.4585], ["N", 0.1667, 0.8333, 0.4585], ["N", 0.0, 0.0, 0.4585], ["N", 0.1667, 0.3333, 0.4585], ["N", 0.3333, 0.6667, 0.4585], ["N", 0.3333, 0.1667, 0.4585], ["N", 0.5, 0.5, 0.4585], ["N", 0.6667, 0.8333, 0.4585], ["N", 0.5, 0.0, 0.4585], ["N", 0.6667, 0.3333, 0.4585], ["N", 0.8333, 0.6667, 0.4585], ["N", 0.8333, 0.1667, 0.4585], ["Ga", 0.0, 0.5, 0.4224], ["Ga", 0.1667, 0.8333, 0.4224], ["Ga", 0.0, 0.0, 0.4224], ["Ga", 0.1667, 0.3333, 0.4224], ["Ga", 0.3333, 0.6667, 0.4224], ["Ga", 0.3333, 0.1667, 0.4224], ["Ga", 0.5, 0.5, 0.4224], ["Ga", 0.6667, 0.8333, 0.4224], ["Ga", 0.5, 0.0, 0.4224], ["Ga", 0.6667, 0.3333, 0.4224], ["Ga", 0.8333, 0.6667, 0.4224], ["Ga", 0.8333, 0.1667, 0.4224], ["N", 0.1667, 0.6667, 0.4105], ["N", 0.3333, 1.0, 0.4105], ["N", 0.1667, 0.1667, 0.4105], ["N", 0.3333, 0.5, 0.4105], ["N", 0.5, 0.8333, 0.4105], ["N", 0.5, 0.3333, 0.4105], ["N", 0.6667, 0.6667, 0.4105], ["N", 0.8333, 1.0, 0.4105], ["N", 0.6667, 0.1667, 0.4105], ["N", 0.8333, 0.5, 0.4105], ["N", 0.0, 0.8333, 0.4105], ["N", 1.0, 0.3333, 0.4105], ["Ga", 0.1667, 0.6667, 0.3744], ["Ga", 0.3333, 1.0, 0.3744], ["Ga", 0.1667, 0.1667, 0.3744], ["Ga", 0.3333, 0.5, 0.3744], ["Ga", 0.5, 0.8333, 0.3744], ["Ga", 0.5, 0.3333, 0.3744], ["Ga", 0.6667, 0.6667, 0.3744], ["Ga", 0.8333, 1.0, 0.3744], ["Ga", 0.6667, 0.1667, 0.3744], ["Ga", 0.8333, 0.5, 0.3744], ["Ga", 0.0, 0.8333, 0.3744], ["Ga", 1.0, 0.3333, 0.3744], ["N", 0.0, 0.5, 0.3626], ["N", 0.1667, 0.8333, 0.3626], ["N", 0.0, 0.0, 0.3626], ["N", 0.1667, 0.3333, 0.3626], ["N", 0.3333, 0.6667, 0.3626], ["N", 0.3333, 0.1667, 0.3626], ["N", 0.5, 0.5, 0.3626], ["N", 0.6667, 0.8333, 0.3626], ["N", 0.5, 0.0, 0.3626], ["N", 0.6667, 0.3333, 0.3626], ["N", 0.8333, 0.6667, 0.3626], ["N", 0.8333, 0.1667, 0.3626], ["Ga", 0.0, 0.5, 0.3264], ["Ga", 0.1667, 0.8333, 0.3264], ["Ga", 0.0, 0.0, 0.3264], ["Ga", 0.1667, 0.3333, 0.3264], ["Ga", 0.3333, 0.6667, 0.3264], ["Ga", 0.3333, 0.1667, 0.3264], ["Ga", 0.5, 0.5, 0.3264], ["Ga", 0.6667, 0.8333, 0.3264], ["Ga", 0.5, 0.0, 0.3264], ["Ga", 0.6667, 0.3333, 0.3264], ["Ga", 0.8333, 0.6667, 0.3264], ["Ga", 0.8333, 0.1667, 0.3264], ["N", 0.1667, 0.6667, 0.3146], ["N", 0.3333, 1.0, 0.3146], ["N", 0.1667, 0.1667, 0.3146], ["N", 0.3333, 0.5, 0.3146], ["N", 0.5, 0.8333, 0.3146], ["N", 0.5, 0.3333, 0.3146], ["N", 0.6667, 0.6667, 0.3146], ["N", 0.8333, 1.0, 0.3146], ["N", 0.6667, 0.1667, 0.3146], ["N", 0.8333, 0.5, 0.3146], ["N", 0.0, 0.8333, 0.3146], ["N", 1.0, 0.3333, 0.3146], ["H", 0.3333, 1.0, 0.2957], ["H", 0.1667, 0.1667, 0.2957], ["H", 0.3333, 0.5, 0.2957], ["H", 0.5, 0.8333, 0.2957], ["H", 0.6667, 0.6667, 0.2957], ["H", 0.6667, 0.1667, 0.2957], ["H", 0.8333, 0.5, 0.2957], ["H", 0.0, 0.8333, 0.2957], ["H", 1.0, 0.3333, 0.2957], ["Ga", 0.0087, 0.5074, 0.0023], ["Ga", 0.1668, 0.8438, 0.9999], ["Ga", 0.9958, 0.0238, 0.9976], ["Ga", 0.1505, 0.3161, 0.9973], ["Ga", 0.3287, 0.6712, 0.0003], ["Ga", 0.3396, 0.1889, 0.0033], ["Ga", 0.4809, 0.4768, 0.0017], ["Ga", 0.6584, 0.8276, 0.9966], ["Ga", 0.5014, 0.0014, 0.9996], ["Ga", 0.6705, 0.3351, 0.9973], ["Ga", 0.8295, 0.6697, 0.0056], ["Ga", 0.8542, 0.1682, 0.9978], ["N", 0.1667, 0.6789, 0.0133], ["N", 0.3369, 0.0121, 0.011], ["N", 0.1672, 0.1661, 0.0136], ["N", 0.3214, 0.4979, 0.0103], ["N", 0.4978, 0.8336, 0.0116], ["N", 0.5141, 0.3347, 0.0147], ["N", 0.6542, 0.6564, 0.0104], ["N", 0.8203, 0.9889, 0.012], ["N", 0.676, 0.1679, 0.0085], ["N", 0.8366, 0.5042, 0.0109], ["N", 0.9966, 0.8442, 0.0088], ["N", 0.0004, 0.3401, 0.0131], ["Ga", 0.1672, 0.6681, 0.0486], ["Ga", 0.3348, 0.002, 0.0477], ["Ga", 0.1661, 0.1668, 0.0487], ["Ga", 0.3297, 0.4991, 0.0472], ["Ga", 0.5004, 0.8335, 0.0475], ["Ga", 0.5024, 0.3335, 0.0495], ["Ga", 0.663, 0.6662, 0.0479], ["Ga", 0.8312, 0.9984, 0.0474], ["Ga", 0.6691, 0.167, 0.0464], ["Ga", 0.8331, 0.4981, 0.0481], ["Ga", 0.0019, 0.8374, 0.0477], ["Ga", 0.0001, 0.3331, 0.0482], ["N", 0.0, 0.5, 0.0598], ["N", 0.1667, 0.8333, 0.0598], ["N", 0.0, 0.0, 0.0598], ["N", 0.1667, 0.3333, 0.0598], ["N", 0.3333, 0.6667, 0.0598], ["N", 0.3333, 0.1667, 0.0598], ["N", 0.5, 0.5, 0.0598], ["N", 0.6667, 0.8333, 0.0598], ["N", 0.5, 0.0, 0.0598], ["N", 0.6667, 0.3333, 0.0598], ["N", 0.8333, 0.6667, 0.0598], ["N", 0.8333, 0.1667, 0.0598], ["Ga", 0.0, 0.5, 0.096], ["Ga", 0.1667, 0.8333, 0.096], ["Ga", 0.0, 0.0, 0.096], ["Ga", 0.1667, 0.3333, 0.096], ["Ga", 0.3333, 0.6667, 0.096], ["Ga", 0.3333, 0.1667, 0.096], ["Ga", 0.5, 0.5, 0.096], ["Ga", 0.6667, 0.8333, 0.096], ["Ga", 0.5, 0.0, 0.096], ["Ga", 0.6667, 0.3333, 0.096], ["Ga", 0.8333, 0.6667, 0.096], ["Ga", 0.8333, 0.1667, 0.096], ["N", 0.1667, 0.6667, 0.1078], ["N", 0.3333, 1.0, 0.1078], ["N", 0.1667, 0.1667, 0.1078], ["N", 0.3333, 0.5, 0.1078], ["N", 0.5, 0.8333, 0.1078], ["N", 0.5, 0.3333, 0.1078], ["N", 0.6667, 0.6667, 0.1078], ["N", 0.8333, 1.0, 0.1078], ["N", 0.6667, 0.1667, 0.1078], ["N", 0.8333, 0.5, 0.1078], ["N", 0.0, 0.8333, 0.1078], ["N", 1.0, 0.3333, 0.1078], ["Ga", 0.1667, 0.6667, 0.1439], ["Ga", 0.3333, 1.0, 0.1439], ["Ga", 0.1667, 0.1667, 0.1439], ["Ga", 0.3333, 0.5, 0.1439], ["Ga", 0.5, 0.8333, 0.1439], ["Ga", 0.5, 0.3333, 0.1439], ["Ga", 0.6667, 0.6667, 0.1439], ["Ga", 0.8333, 1.0, 0.1439], ["Ga", 0.6667, 0.1667, 0.1439], ["Ga", 0.8333, 0.5, 0.1439], ["Ga", 0.0, 0.8333, 0.1439], ["Ga", 1.0, 0.3333, 0.1439], ["N", 0.0, 0.5, 0.1558], ["N", 0.1667, 0.8333, 0.1558], ["N", 0.0, 0.0, 0.1558], ["N", 0.1667, 0.3333, 0.1558], ["N", 0.3333, 0.6667, 0.1558], ["N", 0.3333, 0.1667, 0.1558], ["N", 0.5, 0.5, 0.1558], ["N", 0.6667, 0.8333, 0.1558], ["N", 0.5, 0.0, 0.1558], ["N", 0.6667, 0.3333, 0.1558], ["N", 0.8333, 0.6667, 0.1558], ["N", 0.8333, 0.1667, 0.1558], ["Ga", 0.0, 0.5, 0.1919], ["Ga", 0.1667, 0.8333, 0.1919], ["Ga", 0.0, 0.0, 0.1919], ["Ga", 0.1667, 0.3333, 0.1919], ["Ga", 0.3333, 0.6667, 0.1919], ["Ga", 0.3333, 0.1667, 0.1919], ["Ga", 0.5, 0.5, 0.1919], ["Ga", 0.6667, 0.8333, 0.1919], ["Ga", 0.5, 0.0, 0.1919], ["Ga", 0.6667, 0.3333, 0.1919], ["Ga", 0.8333, 0.6667, 0.1919], ["Ga", 0.8333, 0.1667, 0.1919], ["N", 0.1667, 0.6667, 0.2037], ["N", 0.3333, 1.0, 0.2037], ["N", 0.1667, 0.1667, 0.2037], ["N", 0.3333, 0.5, 0.2037], ["N", 0.5, 0.8333, 0.2037], ["N", 0.5, 0.3333, 0.2037], ["N", 0.6667, 0.6667, 0.2037], ["N", 0.8333, 1.0, 0.2037], ["N", 0.6667, 0.1667, 0.2037], ["N", 0.8333, 0.5, 0.2037], ["N", 0.0, 0.8333, 0.2037], ["N", 1.0, 0.3333, 0.2037], ["H", 0.3333, 1.0, 0.2226], ["H", 0.1667, 0.1667, 0.2226], ["H", 0.3333, 0.5, 0.2226], ["H", 0.5, 0.8333, 0.2226], ["H", 0.6667, 0.6667, 0.2226], ["H", 0.6667, 0.1667, 0.2226], ["H", 0.8333, 0.5, 0.2226], ["H", 0.0, 0.8333, 0.2226], ["H", 1.0, 0.3333, 0.2226], ["N", 0.0414, 0.9697, 0.8456], ["B", 0.2448, 0.9373, 0.7889], ["N", 0.3502, 0.6047, 0.7383], ["O", 0.6036, 0.3511, 0.7658], ["N", 0.1529, 0.8082, 0.7945], ["N", 0.0, 0.1707, 0.9746], ["O", 0.8126, 0.095, 0.8956], ["B", 0.7486, 0.4231, 0.7691], ["Ba", 0.4159, 0.1874, 0.9426], ["N", 0.9071, 0.6821, 0.8924], ["B", 0.5823, 0.5873, 0.8319], ["O", 0.64, 0.8007, 0.9636], ["B", 0.5627, 0.1725, 0.8875], ["O", 0.4331, 0.9683, 0.5502], ["Ba", 0.5341, 0.4549, 0.6539], ["O", 0.1926, 0.5143, 0.7757], ["Ba", 0.5383, 0.0979, 0.7537], ["N", 0.7054, 0.607, 0.838], ["B", 0.6644, 0.9459, 0.8042], ["B", 0.101, 0.6421, 0.6437], ["Ba", 0.9964, 0.2919, 0.7949], ["O", 0.1607, 0.7775, 0.6532], ["Ba", 0.8689, 0.5087, 0.5896], ["B", 0.2395, 0.6629, 0.9149], ["N", 0.5145, 0.566, 0.5546], ["B", 0.8466, 0.8673, 0.7415], ["Ba", 0.8959, 0.7866, 0.8024], ["O", 0.6665, 0.831, 0.5522], ["O", 0.8308, 0.0969, 0.6581], ["O", 0.4639, 0.1916, 0.8763], ["O", 0.8579, 0.9155, 0.7631], ["Ba", 0.5778, 0.0088, 0.673], ["B", 0.874, 0.7336, 0.7054], ["Ba", 0.777, 0.8783, 0.8656], ["N", 0.3695, 0.7238, 0.6969], ["O", 0.5398, 0.3671, 0.7015], ["B", 0.1647, 0.5881, 0.9553], ["O", 0.6533, 0.6075, 0.9064], ["B", 0.1081, 0.412, 0.8537], ["O", 0.0416, 0.5118, 0.9682], ["O", 0.3343, 0.1223, 0.5507], ["Ba", 0.067, 0.3329, 0.6411], ["O", 0.5297, 0.8003, 0.8809], ["O", 0.5634, 0.1424, 0.912], ["O", 0.0038, 0.4571, 0.5516], ["O", 0.3333, 0.7126, 0.5492], ["Ba", 0.2374, 0.9118, 0.6136], ["O", 0.3335, 0.8226, 0.7347], ["Ba", 0.3024, 0.6893, 0.8164], ["Ba", 0.8564, 0.4754, 0.9332], ["B", 0.7785, 0.0766, 0.634], ["O", 0.1109, 0.6217, 0.6186], ["Ba", 0.6673, 0.0298, 0.5834], ["O", 0.8235, 0.3534, 0.7655], ["Ba", 0.8512, 0.4671, 0.691], ["O", 0.9771, 0.3296, 0.588], ["B", 0.3183, 0.8363, 0.9645], ["O", 0.8192, 0.6789, 0.6824], ["O", 0.6165, 0.7233, 0.5905], ["O", 0.322, 0.5149, 0.6685], ["O", 0.388, 0.2065, 0.6235], ["O", 0.3486, 0.8149, 0.8576], ["O", 0.6766, 0.3289, 0.5564], ["O", 0.2625, 0.3251, 0.6137], ["O", 0.8577, 0.0635, 0.6157], ["B", 0.6455, 0.6588, 0.6104], ["O", 0.4563, 0.5563, 0.8261], ["O", 0.1393, 0.0917, 0.6298], ["B", 0.2972, 0.52, 0.76], ["O", 0.9831, 0.8524, 0.591], ["N", 0.8243, 0.8122, 0.7192], ["O", 0.1923, 0.3251, 0.5533], ["O", 0.6529, 0.0675, 0.629], ["B", 0.3525, 0.7162, 0.7252], ["Ba", 0.4155, 0.4013, 0.8772], ["Ba", 0.6014, 0.9382, 0.9271], ["O", 0.3491, 0.4321, 0.7663], ["Ba", 0.5578, 0.5349, 0.7362], ["O", 0.4701, 0.1192, 0.7053], ["N", 0.8698, 0.6923, 0.5534], ["O", 0.1881, 0.8744, 0.5507], ["Ba", 0.0483, 0.1246, 0.5832], ["N", 0.3224, 0.7716, 0.9018], ["Ba", 0.4555, 0.5624, 0.9431], ["B", 0.7951, 0.2054, 0.89], ["O", 0.4503, 0.9564, 0.9654], ["O", 0.6838, 0.1922, 0.874], ["Ba", 0.4792, 0.3451, 0.5789], ["Ba", 0.2255, 0.8755, 0.6982], ["Ba", 0.4116, 0.321, 0.7982], ["N", 0.1552, 0.5545, 0.9293], ["B", 0.3428, 0.6145, 0.6829], ["O", 0.3227, 0.3336, 0.9185], ["B", 0.9287, 0.7829, 0.571], ["Ba", 0.0674, 0.2716, 0.9209], ["Ba", 0.8914, 0.8865, 0.6482], ["O", 0.3362, 0.0633, 0.7826], ["O", 0.0283, 0.5268, 0.6588], ["O", 0.5682, 0.9426, 0.7913], ["Ba", 0.2702, 0.5358, 0.585], ["O", 0.3892, 0.8375, 0.587], ["O", 0.6587, 0.3464, 0.964], ["O", 0.3733, 0.3409, 0.9762], ["B", 0.7807, 0.648, 0.8995], ["O", 0.2028, 0.8538, 0.9656], ["O", 0.9755, 0.7067, 0.7151], ["Ba", 0.19, 0.9023, 0.8754], ["O", 0.6628, 0.5449, 0.6072], ["N", 0.0499, 0.4466, 0.8358], ["O", 0.6508, 0.7099, 0.6335], ["B", 0.3785, 0.8287, 0.5627], ["O", 0.8159, 0.5645, 0.7741], ["O", 0.1488, 0.1886, 0.8172], ["N", 0.301, 0.6951, 0.9653], ["O", 0.88, 0.1975, 0.5515], ["O", 0.6215, 0.2633, 0.6731], ["O", 0.1679, 0.381, 0.8709], ["B", 0.0967, 0.0822, 0.832], ["B", 0.9574, 0.3284, 0.5632], ["B", 0.265, 0.2073, 0.6235], ["O", 0.8831, 0.3383, 0.898], ["B", 0.4053, 0.7953, 0.8786], ["O", 0.7617, 0.9509, 0.8173], ["Ba", 0.8377, 0.4668, 0.8581], ["B", 0.6011, 0.6994, 0.5644], ["Ba", 0.0652, 0.634, 0.7567], ["B", 0.5395, 0.2488, 0.6938], ["B", 0.3141, 0.9916, 0.5509]]}, "structure_after_r2scan": {"lattice_angstrom": [[9.567, 5.524, 0.0], [-9.567, 5.524, 0.0], [0.0, 0.0, 54.131]], "sites_fractional": [["Ga", 0.9982, 0.4916, 0.519], ["Ga", 0.1634, 0.8301, 0.5169], ["Ga", 0.0011, 0.9992, 0.5113], ["Ga", 0.1722, 0.3358, 0.5209], ["Ga", 0.334, 0.669, 0.5169], ["Ga", 0.3371, 0.1686, 0.517], ["Ga", 0.5036, 0.5139, 0.5218], ["Ga", 0.6673, 0.8287, 0.5187], ["Ga", 0.5001, 0.9988, 0.5154], ["Ga", 0.6693, 0.3356, 0.5232], ["Ga", 0.8349, 0.6657, 0.5204], ["Ga", 0.8398, 0.1718, 0.5183], ["N", 0.162, 0.6633, 0.5067], ["N", 0.3332, 0.9991, 0.5049], ["N", 0.1695, 0.167, 0.5064], ["N", 0.334, 0.5026, 0.5067], ["N", 0.5039, 0.8345, 0.5058], ["N", 0.5026, 0.3399, 0.5087], ["N", 0.6734, 0.6688, 0.5063], ["N", 0.8329, 0.0001, 0.5069], ["N", 0.6687, 0.1678, 0.5077], ["N", 0.8344, 0.4986, 0.5078], ["N", 0.0002, 0.832, 0.5056], ["N", 0.0058, 0.332, 0.5058], ["Ga", 0.1652, 0.665, 0.4705], ["Ga", 0.333, 0.0, 0.4695], ["Ga", 0.1692, 0.1696, 0.4698], ["Ga", 0.3339, 0.4997, 0.471], ["Ga", 0.5006, 0.833, 0.4699], ["Ga", 0.5025, 0.3365, 0.4719], ["Ga", 0.6673, 0.6659, 0.4709], ["Ga", 0.8307, 0.9999, 0.47], ["Ga", 0.6675, 0.1688, 0.471], ["Ga", 0.833, 0.4994, 0.4716], ["Ga", 0.9991, 0.8304, 0.4695], ["Ga", 0.0019, 0.334, 0.4705], ["N", 0.0, 0.5, 0.4585], ["N", 0.1667, 0.8333, 0.4585], ["N", 0.0, 0.0, 0.4585], ["N", 0.1667, 0.3333, 0.4585], ["N", 0.3333, 0.6667, 0.4585], ["N", 0.3333, 0.1667, 0.4585], ["N", 0.5, 0.5, 0.4585], ["N", 0.6667, 0.8333, 0.4585], ["N", 0.5, 0.0, 0.4585], ["N", 0.6667, 0.3333, 0.4585], ["N", 0.8333, 0.6667, 0.4585], ["N", 0.8333, 0.1667, 0.4585], ["Ga", 0.0, 0.5, 0.4224], ["Ga", 0.1667, 0.8333, 0.4224], ["Ga", 0.0, 0.0, 0.4224], ["Ga", 0.1667, 0.3333, 0.4224], ["Ga", 0.3333, 0.6667, 0.4224], ["Ga", 0.3333, 0.1667, 0.4224], ["Ga", 0.5, 0.5, 0.4224], ["Ga", 0.6667, 0.8333, 0.4224], ["Ga", 0.5, 0.0, 0.4224], ["Ga", 0.6667, 0.3333, 0.4224], ["Ga", 0.8333, 0.6667, 0.4224], ["Ga", 0.8333, 0.1667, 0.4224], ["N", 0.1667, 0.6667, 0.4105], ["N", 0.3333, 1.0, 0.4105], ["N", 0.1667, 0.1667, 0.4105], ["N", 0.3333, 0.5, 0.4105], ["N", 0.5, 0.8333, 0.4105], ["N", 0.5, 0.3333, 0.4105], ["N", 0.6667, 0.6667, 0.4105], ["N", 0.8333, 1.0, 0.4105], ["N", 0.6667, 0.1667, 0.4105], ["N", 0.8333, 0.5, 0.4105], ["N", 0.0, 0.8333, 0.4105], ["N", 1.0, 0.3333, 0.4105], ["Ga", 0.1667, 0.6667, 0.3744], ["Ga", 0.3333, 1.0, 0.3744], ["Ga", 0.1667, 0.1667, 0.3744], ["Ga", 0.3333, 0.5, 0.3744], ["Ga", 0.5, 0.8333, 0.3744], ["Ga", 0.5, 0.3333, 0.3744], ["Ga", 0.6667, 0.6667, 0.3744], ["Ga", 0.8333, 1.0, 0.3744], ["Ga", 0.6667, 0.1667, 0.3744], ["Ga", 0.8333, 0.5, 0.3744], ["Ga", 0.0, 0.8333, 0.3744], ["Ga", 1.0, 0.3333, 0.3744], ["N", 0.0, 0.5, 0.3626], ["N", 0.1667, 0.8333, 0.3626], ["N", 0.0, 0.0, 0.3626], ["N", 0.1667, 0.3333, 0.3626], ["N", 0.3333, 0.6667, 0.3626], ["N", 0.3333, 0.1667, 0.3626], ["N", 0.5, 0.5, 0.3626], ["N", 0.6667, 0.8333, 0.3626], ["N", 0.5, 0.0, 0.3626], ["N", 0.6667, 0.3333, 0.3626], ["N", 0.8333, 0.6667, 0.3626], ["N", 0.8333, 0.1667, 0.3626], ["Ga", 0.0, 0.5, 0.3264], ["Ga", 0.1667, 0.8333, 0.3264], ["Ga", 0.0, 0.0, 0.3264], ["Ga", 0.1667, 0.3333, 0.3264], ["Ga", 0.3333, 0.6667, 0.3264], ["Ga", 0.3333, 0.1667, 0.3264], ["Ga", 0.5, 0.5, 0.3264], ["Ga", 0.6667, 0.8333, 0.3264], ["Ga", 0.5, 0.0, 0.3264], ["Ga", 0.6667, 0.3333, 0.3264], ["Ga", 0.8333, 0.6667, 0.3264], ["Ga", 0.8333, 0.1667, 0.3264], ["N", 0.1667, 0.6667, 0.3146], ["N", 0.3333, 1.0, 0.3146], ["N", 0.1667, 0.1667, 0.3146], ["N", 0.3333, 0.5, 0.3146], ["N", 0.5, 0.8333, 0.3146], ["N", 0.5, 0.3333, 0.3146], ["N", 0.6667, 0.6667, 0.3146], ["N", 0.8333, 1.0, 0.3146], ["N", 0.6667, 0.1667, 0.3146], ["N", 0.8333, 0.5, 0.3146], ["N", 0.0, 0.8333, 0.3146], ["N", 1.0, 0.3333, 0.3146], ["H", 0.3333, 1.0, 0.2957], ["H", 0.1667, 0.1667, 0.2957], ["H", 0.3333, 0.5, 0.2957], ["H", 0.5, 0.8333, 0.2957], ["H", 0.6667, 0.6667, 0.2957], ["H", 0.6667, 0.1667, 0.2957], ["H", 0.8333, 0.5, 0.2957], ["H", 0.0, 0.8333, 0.2957], ["H", 1.0, 0.3333, 0.2957], ["Ga", 0.0091, 0.5068, 0.0023], ["Ga", 0.1668, 0.8431, 1.0], ["Ga", 0.9959, 0.0235, 0.9977], ["Ga", 0.1491, 0.315, 0.9974], ["Ga", 0.3292, 0.6713, 0.9995], ["Ga", 0.3404, 0.189, 0.0024], ["Ga", 0.4819, 0.4767, 0.0012], ["Ga", 0.657, 0.8258, 0.9961], ["Ga", 0.5005, 0.001, 0.9993], ["Ga", 0.6703, 0.3342, 0.9972], ["Ga", 0.829, 0.6688, 0.0053], ["Ga", 0.8533, 0.1672, 0.9981], ["N", 0.1678, 0.6787, 0.0132], ["N", 0.3366, 0.012, 0.0109], ["N", 0.1683, 0.1666, 0.0136], ["N", 0.322, 0.4978, 0.01], ["N", 0.4972, 0.8334, 0.0114], ["N", 0.5142, 0.3347, 0.0146], ["N", 0.6545, 0.6561, 0.0104], ["N", 0.8197, 0.9873, 0.012], ["N", 0.675, 0.1666, 0.0087], ["N", 0.837, 0.504, 0.0109], ["N", 0.9968, 0.8433, 0.009], ["N", 1.0, 0.3394, 0.0135], ["Ga", 0.1675, 0.6682, 0.0484], ["Ga", 0.3348, 0.0024, 0.0474], ["Ga", 0.1665, 0.1669, 0.0486], ["Ga", 0.3296, 0.4992, 0.0469], ["Ga", 0.5003, 0.8335, 0.0472], ["Ga", 0.5023, 0.3334, 0.0493], ["Ga", 0.6628, 0.666, 0.0477], ["Ga", 0.8308, 0.9981, 0.0473], ["Ga", 0.6688, 0.1666, 0.0462], ["Ga", 0.8331, 0.498, 0.0479], ["Ga", 0.0018, 0.8375, 0.0475], ["Ga", 0.0001, 0.333, 0.0483], ["N", 0.0, 0.5, 0.0598], ["N", 0.1667, 0.8333, 0.0598], ["N", 0.0, 0.0, 0.0598], ["N", 0.1667, 0.3333, 0.0598], ["N", 0.3333, 0.6667, 0.0598], ["N", 0.3333, 0.1667, 0.0598], ["N", 0.5, 0.5, 0.0598], ["N", 0.6667, 0.8333, 0.0598], ["N", 0.5, 0.0, 0.0598], ["N", 0.6667, 0.3333, 0.0598], ["N", 0.8333, 0.6667, 0.0598], ["N", 0.8333, 0.1667, 0.0598], ["Ga", 0.0, 0.5, 0.096], ["Ga", 0.1667, 0.8333, 0.096], ["Ga", 0.0, 0.0, 0.096], ["Ga", 0.1667, 0.3333, 0.096], ["Ga", 0.3333, 0.6667, 0.096], ["Ga", 0.3333, 0.1667, 0.096], ["Ga", 0.5, 0.5, 0.096], ["Ga", 0.6667, 0.8333, 0.096], ["Ga", 0.5, 0.0, 0.096], ["Ga", 0.6667, 0.3333, 0.096], ["Ga", 0.8333, 0.6667, 0.096], ["Ga", 0.8333, 0.1667, 0.096], ["N", 0.1667, 0.6667, 0.1078], ["N", 0.3333, 1.0, 0.1078], ["N", 0.1667, 0.1667, 0.1078], ["N", 0.3333, 0.5, 0.1078], ["N", 0.5, 0.8333, 0.1078], ["N", 0.5, 0.3333, 0.1078], ["N", 0.6667, 0.6667, 0.1078], ["N", 0.8333, 1.0, 0.1078], ["N", 0.6667, 0.1667, 0.1078], ["N", 0.8333, 0.5, 0.1078], ["N", 0.0, 0.8333, 0.1078], ["N", 1.0, 0.3333, 0.1078], ["Ga", 0.1667, 0.6667, 0.1439], ["Ga", 0.3333, 1.0, 0.1439], ["Ga", 0.1667, 0.1667, 0.1439], ["Ga", 0.3333, 0.5, 0.1439], ["Ga", 0.5, 0.8333, 0.1439], ["Ga", 0.5, 0.3333, 0.1439], ["Ga", 0.6667, 0.6667, 0.1439], ["Ga", 0.8333, 1.0, 0.1439], ["Ga", 0.6667, 0.1667, 0.1439], ["Ga", 0.8333, 0.5, 0.1439], ["Ga", 0.0, 0.8333, 0.1439], ["Ga", 1.0, 0.3333, 0.1439], ["N", 0.0, 0.5, 0.1558], ["N", 0.1667, 0.8333, 0.1558], ["N", 0.0, 0.0, 0.1558], ["N", 0.1667, 0.3333, 0.1558], ["N", 0.3333, 0.6667, 0.1558], ["N", 0.3333, 0.1667, 0.1558], ["N", 0.5, 0.5, 0.1558], ["N", 0.6667, 0.8333, 0.1558], ["N", 0.5, 0.0, 0.1558], ["N", 0.6667, 0.3333, 0.1558], ["N", 0.8333, 0.6667, 0.1558], ["N", 0.8333, 0.1667, 0.1558], ["Ga", 0.0, 0.5, 0.1919], ["Ga", 0.1667, 0.8333, 0.1919], ["Ga", 0.0, 0.0, 0.1919], ["Ga", 0.1667, 0.3333, 0.1919], ["Ga", 0.3333, 0.6667, 0.1919], ["Ga", 0.3333, 0.1667, 0.1919], ["Ga", 0.5, 0.5, 0.1919], ["Ga", 0.6667, 0.8333, 0.1919], ["Ga", 0.5, 0.0, 0.1919], ["Ga", 0.6667, 0.3333, 0.1919], ["Ga", 0.8333, 0.6667, 0.1919], ["Ga", 0.8333, 0.1667, 0.1919], ["N", 0.1667, 0.6667, 0.2037], ["N", 0.3333, 1.0, 0.2037], ["N", 0.1667, 0.1667, 0.2037], ["N", 0.3333, 0.5, 0.2037], ["N", 0.5, 0.8333, 0.2037], ["N", 0.5, 0.3333, 0.2037], ["N", 0.6667, 0.6667, 0.2037], ["N", 0.8333, 1.0, 0.2037], ["N", 0.6667, 0.1667, 0.2037], ["N", 0.8333, 0.5, 0.2037], ["N", 0.0, 0.8333, 0.2037], ["N", 1.0, 0.3333, 0.2037], ["H", 0.3333, 1.0, 0.2226], ["H", 0.1667, 0.1667, 0.2226], ["H", 0.3333, 0.5, 0.2226], ["H", 0.5, 0.8333, 0.2226], ["H", 0.6667, 0.6667, 0.2226], ["H", 0.6667, 0.1667, 0.2226], ["H", 0.8333, 0.5, 0.2226], ["H", 0.0, 0.8333, 0.2226], ["H", 1.0, 0.3333, 0.2226], ["N", 0.0435, 0.9463, 0.8448], ["B", 0.2179, 0.8857, 0.7919], ["N", 0.3179, 0.5648, 0.7363], ["O", 0.5684, 0.3048, 0.7659], ["N", 0.1253, 0.7553, 0.7968], ["N", 0.9997, 0.1703, 0.9751], ["O", 0.7875, 0.0831, 0.8958], ["B", 0.7132, 0.3887, 0.7689], ["Ba", 0.4216, 0.1942, 0.9399], ["N", 0.8673, 0.6643, 0.8922], ["B", 0.5773, 0.5606, 0.8313], ["O", 0.6333, 0.7913, 0.9634], ["B", 0.5385, 0.1534, 0.8816], ["O", 0.435, 0.9658, 0.5507], ["Ba", 0.5282, 0.4528, 0.6562], ["O", 0.1555, 0.4682, 0.7731], ["Ba", 0.5023, 0.0482, 0.7548], ["N", 0.7092, 0.6083, 0.8362], ["B", 0.6451, 0.9122, 0.8046], ["B", 0.0693, 0.621, 0.6383], ["Ba", 0.9578, 0.2545, 0.7953], ["O", 0.0956, 0.7402, 0.6517], ["Ba", 0.8667, 0.4999, 0.5905], ["B", 0.2292, 0.6432, 0.9123], ["N", 0.5144, 0.5618, 0.5549], ["B", 0.8193, 0.8439, 0.7398], ["Ba", 0.879, 0.7655, 0.7992], ["O", 0.6636, 0.8273, 0.5526], ["O", 0.8401, 0.0521, 0.6607], ["O", 0.4532, 0.1801, 0.867], ["O", 0.8456, 0.9039, 0.7606], ["Ba", 0.5984, 0.9668, 0.681], ["B", 0.8386, 0.7055, 0.7044], ["Ba", 0.7844, 0.8541, 0.8651], ["N", 0.3364, 0.6952, 0.696], ["O", 0.5262, 0.3275, 0.6992], ["B", 0.1627, 0.5852, 0.955], ["O", 0.6173, 0.5254, 0.9107], ["B", 0.0859, 0.3812, 0.8541], ["O", 0.0427, 0.5085, 0.9686], ["O", 0.3381, 0.1219, 0.5511], ["Ba", 0.0544, 0.2926, 0.643], ["O", 0.5207, 0.7322, 0.8855], ["O", 0.4971, 0.0879, 0.904], ["O", 0.9998, 0.4477, 0.5524], ["O", 0.3322, 0.7088, 0.5498], ["Ba", 0.2458, 0.9079, 0.616], ["O", 0.2926, 0.7797, 0.7349], ["Ba", 0.2895, 0.6354, 0.8132], ["Ba", 0.8624, 0.4903, 0.9339], ["B", 0.7771, 0.0352, 0.6377], ["O", 0.1193, 0.6354, 0.6143], ["Ba", 0.6663, 0.0105, 0.5876], ["O", 0.7965, 0.327, 0.7698], ["Ba", 0.8562, 0.4602, 0.6867], ["O", 0.9711, 0.3164, 0.5886], ["B", 0.3154, 0.8352, 0.9642], ["O", 0.7756, 0.6409, 0.6822], ["O", 0.6164, 0.7191, 0.5908], ["O", 0.2986, 0.4838, 0.6691], ["O", 0.396, 0.2098, 0.6246], ["O", 0.3878, 0.7784, 0.8541], ["O", 0.6756, 0.3316, 0.5563], ["O", 0.2562, 0.3125, 0.6133], ["O", 0.8592, 0.0443, 0.6175], ["B", 0.6413, 0.6532, 0.6113], ["O", 0.4437, 0.5054, 0.8279], ["O", 0.1462, 0.0825, 0.6303], ["B", 0.2718, 0.4879, 0.7591], ["O", 0.9887, 0.8416, 0.5925], ["N", 0.781, 0.7777, 0.7183], ["O", 0.1881, 0.3191, 0.5534], ["O", 0.6452, 0.0142, 0.635], ["B", 0.316, 0.6773, 0.7245], ["Ba", 0.3964, 0.3878, 0.8763], ["Ba", 0.5781, 0.9175, 0.925], ["O", 0.3453, 0.4263, 0.7687], ["Ba", 0.5371, 0.4957, 0.7355], ["O", 0.4534, 0.081, 0.7074], ["N", 0.8728, 0.6929, 0.5537], ["O", 0.1905, 0.8745, 0.551], ["Ba", 0.0489, 0.1143, 0.5834], ["N", 0.3106, 0.7401, 0.8969], ["Ba", 0.4408, 0.5484, 0.9411], ["B", 0.7753, 0.1971, 0.8907], ["O", 0.4475, 0.9559, 0.9653], ["O", 0.675, 0.1929, 0.8731], ["Ba", 0.4796, 0.3454, 0.5799], ["Ba", 0.2095, 0.8565, 0.6972], ["Ba", 0.3816, 0.2794, 0.7981], ["N", 0.1477, 0.5472, 0.9292], ["B", 0.3162, 0.5852, 0.6828], ["O", 0.3028, 0.3145, 0.9184], ["B", 0.9346, 0.7774, 0.572], ["Ba", 0.0476, 0.2556, 0.9201], ["Ba", 0.8984, 0.8485, 0.6461], ["O", 0.3094, 0.0138, 0.7866], ["O", 0.987, 0.4874, 0.6476], ["O", 0.5389, 0.888, 0.7922], ["Ba", 0.2591, 0.5294, 0.5862], ["O", 0.3916, 0.8345, 0.5875], ["O", 0.6611, 0.3443, 0.964], ["O", 0.3742, 0.3377, 0.976], ["B", 0.7399, 0.6022, 0.9007], ["O", 0.199, 0.8515, 0.9657], ["O", 0.9521, 0.6948, 0.7129], ["Ba", 0.247, 0.9108, 0.8661], ["O", 0.6663, 0.5439, 0.6083], ["N", 0.0349, 0.4211, 0.8358], ["O", 0.6405, 0.7019, 0.6342], ["B", 0.3804, 0.826, 0.5632], ["O", 0.771, 0.533, 0.7695], ["O", 0.1153, 0.1529, 0.814], ["N", 0.299, 0.6949, 0.9645], ["O", 0.8725, 0.1872, 0.5521], ["O", 0.6487, 0.2221, 0.6816], ["O", 0.139, 0.346, 0.872], ["B", 0.0811, 0.0532, 0.83], ["B", 0.9515, 0.3172, 0.5638], ["B", 0.2688, 0.2014, 0.6237], ["O", 0.8572, 0.3257, 0.901], ["B", 0.4116, 0.7474, 0.8773], ["O", 0.7538, 0.9386, 0.8166], ["Ba", 0.8358, 0.4671, 0.8575], ["B", 0.5999, 0.6947, 0.5649], ["Ba", 0.0317, 0.5954, 0.7557], ["B", 0.5399, 0.2113, 0.6963], ["B", 0.3173, 0.9909, 0.5514]]}, "definitions": "The barrier for holes is the channel's valence edge less the insulator's, and that for electrons is the insulator's conduction edge less the channel's. By our own rule, the glass's valence edge passes over one filled level for every 20 anions, which in oxides usually puts it 0.2 to 0.7 eV under the highest, and with nitrogen can put it further. Its conduction edge passes over up to as many empty levels that are spread over fewer than ten atoms.", "run_times": ["r²SCAN and HSE06 on the channel's crystal (4 atoms): 11 s on 16 vCPUs (Intel Xeon).", "melt, quench and vibrations of the glass with PET-MAD, 6 runs (111 atoms): 1,633 to 2,477 s each on 4 vCPUs (AMD EPYC).", "r²SCAN relaxation of the glass in the DFT code, 6 runs (111 atoms): 252 to 804 s each on 16 vCPUs (AMD EPYC, Intel Xeon).", "levels of the glass in the DFT code, once with HSE06 and twice with dielectric-dependent PBE0, 6 runs (111 atoms): 382 to 798 s each on 16 vCPUs (Intel Xeon).", "melt and quench of the insulator on the channel with PET-MAD, 10 runs (296 atoms): 1,240 to 1,896 s each on 16 vCPUs (AMD EPYC).", "r²SCAN relaxation of the stack in the DFT code, 10 runs (386 atoms): 571 to 1,729 s each on 16 vCPUs (AMD EPYC, Intel Xeon)."]}